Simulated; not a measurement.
{"formula": "Cu3Al", "space_group": "Pmmm", "property": "electric field gradients and quadrupole couplings", "method": {"name": "r²SCAN", "program": "dft", "known_error": "In our tests on 74 crystals, 83 quadrupole couplings of various elements lay typically 10% from the measured ones, and within 25% four times in five, though small ones can be far off."}, "notes": ["The gradients are for atoms at rest. Vzz is the tensor's principal value of largest size. A coupling is the size of eQVzz/h, for the isotope's tabulated quadrupole moment Q (Stone, IAEA, INDC(NDS)-0833, 2021). A site's number counts its element's sites in the structure's order."], "caution": "Some of these results are doubtful; see the notes after them.", "structure": {"cell": {"a": 2.763, "b": 3.294, "c": 5.334}, "sites": [["Cu", "1a", 0, 0, 0], ["Cu", "2t", 0.5, 0.5, 0.2447], ["Al", "1c", 0, 0, 0.5]], "relaxed_in": "r²SCAN", "starting_structure": "a calculated one from the Alexandria database"}, "values": {"sites": {"Cu1": {"Vzz_1e21_V_per_m2": 1.42, "asymmetry": 0.36, "Vzz_axis": "along c (towards a neighbouring Al)", "isotope": "63Cu", "quadrupole_coupling_size_MHz": 7.57, "highest_NQR_line_MHz": 3.87}, "Cu2": {"Vzz_1e21_V_per_m2": 1.27, "asymmetry": 0.76, "Vzz_axis": "along b", "isotope": "63Cu", "quadrupole_coupling_size_MHz": 6.74, "highest_NQR_line_MHz": 3.68}, "Al": {"Vzz_1e21_V_per_m2": -0.63, "asymmetry": 0.8, "isotope": "27Al", "quadrupole_coupling_size_MHz": 2.23, "highest_NQR_line_MHz": 0.61}}}, "ground_state": {"method": "r²SCAN", "program": "dft", "energy_above_hull_meV_per_atom": 52, "magnetic_order": "none"}, "notes_on_the_results": {"notes": ["By Löwdin's projections, Cu1's d orbitals hold 9.78 electrons, and dxy + dx²−y² − (dxz + dyz)/2 − dz² is +0.03, with z along the axis of Vzz; Cu2's d orbitals hold 9.75 electrons, and dxy + dx²−y² − (dxz + dyz)/2 − dz² is +0.01, with z along the axis of Vzz. These counts move charge from anions to cations, so they compare only between sites with like neighbours, and to about 0.03 electron. A positive imbalance makes Vzz more positive, but uneven p orbitals, which aren't counted, often outweigh it.", "At Al, a coarser mesh of k-points may change the gradient by up to a quarter, or by 0.04 × 10²¹ V/m² where it is small.", "Where the asymmetry is near 1, Vzz's sign and axis say little.", "The remaining notes are on the crystal's structure and ground state.", "The crystal's relaxation moved far from the starting structure.", "The crystal's relaxation began in space group P2/m with 4 atoms in the primitive cell, and ended within 0.03 Å of the higher symmetry of space group Pmmm.", "The crystal lies 52 meV per atom above another structure of this formula, one from the Materials Project in space group Pmmn."]}, "run_times": {"this_property": ["r²SCAN single point with electric field gradients, 2 runs (4 atoms): 9 s (7,854 k-points) and 17 s (20,010 k-points) on 16 vCPUs (AMD EPYC).", "r²SCAN single point (4 atoms, 4,212 k-points): 16 s on 4 vCPUs (AMD EPYC).", "Together these used 8.0 vCPU-minutes."]}}